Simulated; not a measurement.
{"formula": "ScFe2", "space_group": "P6_3/mmc", "property": "relaxed structure and ground state", "method": {"name": "r²SCAN", "program": "dft", "in_general": "The crystal is relaxed with density functional theory in a plane-wave PAW code, using r²SCAN, a meta-GGA functional, with spin. DFT starts from a learned potential's guess (PET-MAD or PET-OMat) where that lies near the starting structure, and from the starting structure too where the guess goes far. A few collinear magnetic orders are tried wherever a moment survives, and the relaxation keeps the starting symmetry unless such an order lowers it. All this is at 0 K, for perfectly ordered crystals, without zero-point energy, spin–orbit coupling, a Hubbard U or long-range dispersion forces.", "caveats": ["In our tests r²SCAN made most magnetic metals' net moments too large, a few by over half. A weak moment can be several times too large, and even a large one may not be real.", "r²SCAN puts the magnetic metals Cr, Fe and Co too low in energy beside many of their compounds, so one that has been made can seem unstable, most of all where that element is among its competing phases. In our tests, the formation energies of CoSb, Co₂P, Zr₂Co, HfCo₂, FeGe, FeSi and Cr₃Si lay about 0.1 to 0.2 eV per atom above measured ones, but those of Pt's alloys with Cr or Fe (CrPt₃, FePt, FePt₃ and Fe₃Pt) lay about as far below."]}, "notes": ["r²SCAN puts the magnetic metals Cr, Fe and Co too low in energy beside many of their compounds, so one that has been made can seem unstable, most of all where that element is among its competing phases. In our tests, the formation energies of CoSb, Co₂P, Zr₂Co, HfCo₂, FeGe, FeSi and Cr₃Si lay about 0.1 to 0.2 eV per atom above measured ones, but those of Pt's alloys with Cr or Fe (CrPt₃, FePt, FePt₃ and Fe₃Pt) lay about as far below.", "In our tests r²SCAN made most magnetic metals' net moments too large, a few by over half. A weak moment can be several times too large, and even a large one may not be real."], "values": {"volume_Å3_per_atom": 14.61, "density_g_per_cm3": 5.93, "formation_energy_eV_per_atom": -0.146, "cohesive_energy_eV_per_atom": 4.6, "band_gap_eV": 0.0, "magnetic_order": "ferrimagnetic", "net_spin_moment_μB_per_formula_unit": 3.43, "largest_atomic_spin_moment_μB": 2.49}, "structure": {"cell": {"a": 4.989, "c": 8.134}, "sites": [["Sc", "4f", "1/3", "2/3", 0.0631], ["Fe", "2a", 0, 0, 0], ["Fe", "6h", 0.8331, 0.6662, 0.25]], "relaxed_in": "r²SCAN", "starting_structure": "a calculated one from the Materials Project", "before_relaxation": {"space_group": "P6_3/mmc", "cell": {"a": 4.988, "c": 8.138}, "sites": [["Sc", "4f", "1/3", "2/3", 0.0633], ["Fe", "2a", 0, 0, 0], ["Fe", "6h", 0.8331, 0.6662, 0.25]]}}, "notes_on_the_results": {"notes": ["Relaxed ScFe₂: space group P6_3/mmc, 12 atoms in the primitive cell, 14.61 Å³ per atom, 5.93 g/cm³", "Neighbours: Sc has 12 Fe (9 at 2.92 and 3 at 2.93 Å) and 4 Sc (1 at 3.04 and 3 at 3.06 Å). Fe1 has 6 Fe at 2.49 Å and 6 Sc at 2.93 Å [icosahedron]. Fe2 has 6 Fe (4 at 2.49 and 2 at 2.50 Å) and 6 Sc at 2.92 Å [icosahedron].", "Formation energy: −0.146 eV per atom, from hcp Sc (space group P6_3/mmc, ferromagnetic in r²SCAN, unlike the real metal; the moments lower it by about 40 meV per atom) and ferromagnetic bcc Fe (space group Im-3m).", "Cohesive energy: 4.60 eV per atom, from free atoms. The elements' own are Sc 4.03, Fe 4.67. The calculated values leave out spin–orbit coupling, which lowers the cohesive energy of this crystal by 0.05 eV per atom, to 4.55. That estimate has only the changes in the elements' own cohesive energies.", "Magnetism: ferrimagnetic, with a net moment of 3.43 μB per formula unit (μ₀M = 0.911 T). The moments within atomic spheres, whose radii are about 0.4 of each atom's shortest bond and so grow with it, are Sc −0.73, Fe1 2.49, Fe2 2.49 μB.", "This is the lowest state found from 12 collinear starts. On the structure relaxed from parallel spins, rougher runs with fewer k-points give the states these energies in meV per Fe, by the share of pairs that are opposed: parallel on Fe1 and Fe2 with Sc opposed, 0; none of Fe1–Fe2 at 2.49 Å and 1/3 of Fe2–Fe2 at 2.49 Å, +118; half of Fe1–Fe2 at 2.49 Å and none of Fe2–Fe2 at 2.49 Å, +154; all of Fe1–Fe2 at 2.49 Å and none of Fe2–Fe2 at 2.49 Å, +257. With each relaxed and with the full k-points, the best other state whose large spins aren't parallel lies 102 meV per Fe higher. The list leaves out further states, from +189 up.", "Band gap (r²SCAN): none, so it is a metal. The density of states at the Fermi level, averaged over about 0.1 eV, is 0.69 per eV per atom. Its spin polarisation is 50%, in favour of the minority spin."]}, "run_times": {"this_calculation": ["r²SCAN single point, 3 runs (12 atoms, spin-polarised): from 24 s (75 k-points) to 80 s (245 k-points, light settings) on 4 vCPUs (AMD EPYC), summing to 2.2 min.", "r²SCAN relaxation, 3 runs (spin-polarised): from 18 s (12 atoms, 320 k-points, 6 steps) to 40 s (24 atoms, 128 k-points, 7 steps) on 16 vCPUs (AMD EPYC), summing to 91 s.", "r²SCAN single point, 4 runs (12 atoms, light settings): from 17 s (245 k-points) to 45 s (245 k-points, spin-polarised) on 4 vCPUs (AMD EPYC), summing to 2.0 min.", "r²SCAN single point, 9 runs (spin-polarised): from 13 s (12 atoms, 245 k-points, light settings) to 64 s (24 atoms, 250 k-points) on 16 vCPUs, summing to 5.3 min.", "r²SCAN single point with band energies (12 atoms, 600 k-points, bands at 125 k-points, spin-polarised): 27 s on 16 vCPUs (AMD EPYC).", "Together these used 2.2 vCPU-hours."]}}